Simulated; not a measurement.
{"formula": "Ca3Au8Al3", "space_group": "C2/m", "property": "relaxed structure and formation energy", "method": {"name": "r²SCAN", "program": "our DFT code", "known_error": "On alloys and other crystals with few anions or none in our tests, it missed measured formation enthalpies by 0.05 eV per atom and volumes by 1.5% on average. Its competing phases and elements may have used any of our builds. Put on one zero, their energies agreed within 0.13 meV per atom in nine of ten, but about one magnetic run in fifty ended in another state."}, "notes": ["A learned potential took the relaxation's first steps, and DFT finished it. No distortion of lower symmetry was looked for, except any that an order of spins or orbitals brings, so the crystal may be unstable against one.", "The values with spin–orbit coupling rest on a further run, with no atom moved. All the others leave it out. In our tests on six compounds, our DFT code and VASP differed by 0.01 eV per atom on average in the coupling's effect on the formation energy.", "The hull is built from a list of measured and predicted phases of these elements, in the same method. Most of those were relaxed by a learned potential and then loosely by DFT, which in a few left the potential's cell as it was.", "In our tests the cohesive energies of 22 transition metals missed by 0.4 eV per atom on average, and a compound carries its elements' errors in proportion.", "The states at the Fermi level are averaged over about 0.1 eV.", "A label such as Ca1 counts that element's sites, in the structure's order.", "The formation energy is relative to fcc Ca, fcc Au and fcc Al.", "Our list of phases has no other structure of this formula, so none was compared."], "structure": {"cell": {"a": 16.345, "b": 4.532, "c": 8.973, "beta": 122.06}, "sites": [["Ca", "2a", 0, 0, 0], ["Ca", "4i", 0.2938, 0, 0.3334], ["Au", "4i", 0.1194, 0, 0.3988], ["Au", "4i", 0.1387, 0, 0.8398], ["Au", "4i", 0.3507, 0, 0.749], ["Au", "4i", 0.4877, 0, 0.3179], ["Al", "2c", 0, 0, 0.5], ["Al", "4i", 0.324, 0, 0.9969]], "relaxed_in": "r²SCAN", "before_relaxation": {"source": "a calculated one from the Alexandria database", "space_group": "C2/m", "cell": {"a": 16.495, "b": 4.618, "c": 8.981, "beta": 122.76}, "sites": [["Ca", "2a", 0, 0, 0], ["Ca", "4i", 0.2924, 0, 0.3245], ["Au", "4i", 0.1245, 0, 0.4109], ["Au", "4i", 0.1408, 0, 0.8436], ["Au", "4i", 0.349, 0, 0.743], ["Au", "4i", 0.4899, 0, 0.319], ["Al", "2c", 0, 0, 0.5], ["Al", "4i", 0.3274, 0, 0.9974]]}}, "values": {"formation_energy_eV_per_atom": -0.697, "energy_above_hull_meV_per_atom": 3, "cohesive_energy_eV_per_atom": 3.87, "band_gap_eV": 0.0, "states_at_fermi_level_per_eV_per_atom": 0.37, "unenhanced_sommerfeld_coefficient_mJ_per_K2_per_mol_of_atoms": 0.86, "density_g_per_cm3": 10.48, "volume_Å3_per_atom": 20.12, "magnetic_order": "none", "formation_energy_with_spin_orbit_eV_per_atom": -0.714, "band_gap_with_spin_orbit_eV": 0.0, "states_at_fermi_level_with_spin_orbit_per_eV_per_atom": 0.35, "dimensions_of_bonding": 3, "is_polar": false, "nearest_neighbours_Å": {"Au–Al": 2.48, "Ca–Au": 3.03}, "neighbours": {"Ca1": "8 Au (2 at 3.03, 4 at 3.21 and 2 at 3.27 Å) and 4 Al at 3.65 Å", "Ca2": "10 Au at 3.05 to 3.33 Å and 3 Al (1 at 3.31 and 2 at 3.40 Å)", "Au1": "1 Al at 2.55 Å, 4 Au (2 at 2.80 and 2 at 2.94 Å) and 4 Ca (1 at 3.03, 2 at 3.05 and 1 at 3.20 Å)", "Au2": "4 Al (1 at 2.57, 2 at 2.59 and 1 at 2.66 Å), 2 Au at 2.88 Å and 3 Ca (2 at 3.25 and 1 at 3.27 Å)", "Au3": "1 Al at 2.48 Å, 3 Au (2 at 2.80 and 1 at 3.00 Å) and 5 Ca (2 at 3.07, 2 at 3.21 and 1 at 3.33 Å)", "Au4": "3 Al (1 at 2.70 and 2 at 2.74 Å), 6 Au at 2.88 to 3.07 Å and 2 Ca at 3.24 and 3.27 Å", "Al1": "8 Au (2 at 2.55, 2 at 2.66 and 4 at 2.74 Å)", "Al2": "5 Au at 2.48 to 2.70 Å, 5 Ca (1 at 3.31, 2 at 3.40 and 2 at 3.65 Å) and 2 Al at 3.34 Å"}, "lowest_mixture_of_other_formulas": [{"formula": "Ca2Au6Al3", "space_group": "R-3c", "share_of_atoms": 0.786, "formation_energy_eV_per_atom": -0.683, "structure_is_from": "OQMD"}, {"formula": "CaAu2", "space_group": "Imma", "share_of_atoms": 0.214, "formation_energy_eV_per_atom": -0.763, "structure_is_from": "the Materials Project"}], "energy_above_that_mixture_meV_per_atom": 3}, "notes_on_the_results": {"notes": ["The relaxed crystal is itself among the listed phases, one from Alexandria.", "No lower state came from starting with parallel spins."]}, "run_times": {"relaxation_and_ground_state": ["The learned potential PET-MAD, first guess at the structure, which DFT may not use (14 atoms): 10 s on 4 vCPUs (AMD EPYC).", "Our DFT code, r²SCAN single point, 2 runs (14 atoms): 18 s (135 k-points, light settings) and 19 s (40 k-points, spin-polarised) on 4 vCPUs (AMD EPYC).", "Our DFT code, r²SCAN single point, 3 runs (14 atoms): from 13 s (135 k-points, spin-polarised, light settings) to 15 s (324 k-points) on 16 vCPUs (AMD EPYC), summing to 41 s.", "Our DFT code, r²SCAN relaxation (14 atoms, 135 k-points, 6 steps): 18 s on 16 vCPUs (AMD EPYC).", "Our DFT code, r²SCAN single point with band energies (14 atoms, 144 k-points, bands at 214 k-points): 30 s on 16 vCPUs (AMD EPYC).", "Our DFT code, r²SCAN single point with density of states (14 atoms, 80 k-points, 640-point k-mesh for the density of states): 22 s on 16 vCPUs (AMD EPYC).", "Our DFT code, r²SCAN+SOC single point with density of states (14 atoms, 80 k-points, 640-point k-mesh for the density of states): 69 s on 16 vCPUs (AMD EPYC).", "Together these used 51 vCPU-minutes."]}}